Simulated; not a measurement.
{"fragment": "I", "formula": "I", "face": "Ir(111)", "about": "Part of a network of reactions for the thermal atomic layer deposition of Ir on itself. The slab was cut from the crystal at rev-vdW-DF2's lattice (a = 3.859 Å), and is 11.1 Å thick, with its lowest 67% of atoms held. In rev-vdW-DF2's tests of this slab with Cl, CO and an adatom, a finer k-mesh than the energies' moved an energy of adsorption by up to 0.02 eV (1.0%), a wider cell (where the site was the same) by 0.05 eV (2.3%), and more held layers by 0.06 eV (2.9%), where the percentages are of those energies' mean size.", "method": "Plane-wave PAW DFT. rev-vdW-DF2 made the structures and vibrations, from starts that learned potentials proposed, and r²SCAN+rVV10, optB88-vdW and RPBE are single points on those structures. optB88-vdW is close kin to rev-vdW-DF2, so their agreement shows little, and RPBE has no dispersion, so it binds large fragments too weakly. A star marks what is adsorbed. Each fragment is alone in its cell on a clean face, where a film that grows is crowded and rough. Energies are electronic, with no zero-point energy unless they say so. The slab is Ir96, with its lowest 64 atoms held, in a cell of 1.03 nm² by 27.5 Å, with a dipole correction. Its k-mesh is 2×2 shifted for structures and 3×3 shifted for energies, which are extrapolated from a Gaussian smearing of 0.2 eV. Each energy had a search for lower electronic states. rev-vdW-DF2's also tested for a magnet, and the other methods have spin only where it found one. Free molecules and solids were relaxed in rev-vdW-DF2 too, in cells and meshes of their own, and each method has one cutoff for them and the slab. Atoms count as bonded within 1.22 times the sum of their covalent radii plus 0.1 Å, and hollows of different stacking aren't told apart. Wavenumbers are with the slab held still, so by the reduced mass the stretch of a bond to one of its atoms is too low, by up to about half where that atom is much the lighter.", "search": "The learned potential PET-MAD relaxed 32 starts, which were made by docking it at random sites. Another learned potential relaxed 48 more starts. DFT relaxed 2 of the proposed structures.", "known_errors": ["Against 9 binding energies of H, O and small molecules on Ru, Rh and Ir, derived from measurements, the mean absolute error was 0.33 eV (29% of the mean size) in rev-vdW-DF2, 0.49 (43%) in r²SCAN+rVV10, 0.33 (29%) in optB88-vdW and 0.29 (25%) in RPBE. In rev-vdW-DF2, all of them were too strong. RPBE's error is mostly that of NH₃ and two alkanes, which it binds too weakly or not at all. In rev-vdW-DF2, 7 differences between them of over 0.2 eV (0.61 on average) were 25% off, and 100% had the right sign. So rev-vdW-DF2 missed our pass mark (0.2 eV and 25%, with differences under 50% off and 85% right in sign). Trends between faces are barely tested. No measured case had a halogen, a precursor or a large ligand, or was on Mo or a compound.", "A random 75 early fragments were searched again, about three times as hard and from another seed. In rev-vdW-DF2 that found a state over 0.1 eV lower (3% of a mean formation energy) in 6 of them, by at most 0.8 eV. The larger ones among them had had about 50 to 65 starts on PET-MAD, where later ones have 112."], "adsorption_energy_eV": {"reaction": "I(g) → I*", "unpaired_electrons_in_the_gas": 1, "rev-vdW-DF2": -3.13, "r²SCAN+rVV10": -3.35, "optB88-vdW": -3.02, "RPBE": -2.37, "range": "0.98 eV, 33% of their mean size (0.33 eV without RPBE)", "signs": "agree"}, "formation_energy_eV": {"reaction": "HI(g) → I* + 0.5 H2(g)", "rev-vdW-DF2": -2.0, "r²SCAN+rVV10": -2.26, "optB88-vdW": -1.94, "RPBE": -1.34, "range": "0.92 eV, 49% of their mean size (0.32 eV without RPBE)", "signs": "agree"}, "desorption": {"about": "Whole, by detailed balance with an ideal gas, assuming that every collision sticks with no barrier, on 15 sites a nm². It may react sooner. The adsorbate's atoms vibrate harmonically on a rigid slab, with imaginary modes and those under 50 cm⁻¹ raised to that, which understates the entropy of what is loosely bound.", "°C": [200, 300, 400], "rev-vdW-DF2_zero_point_change_on_adsorbing_eV": 0.02, "free_energy_of_adsorption_at_10_Pa_eV": {"rev-vdW-DF2": [-2.11, -1.9, -1.69], "r²SCAN+rVV10": [-2.33, -2.12, -1.92], "optB88-vdW": [-2.0, -1.79, -1.58], "RPBE": [-1.35, -1.15, -0.94]}, "log10_rate_constant_per_s": {"rev-vdW-DF2": [-18.6, -12.9, -8.9], "r²SCAN+rVV10": [-21.0, -14.9, -10.6], "optB88-vdW": [-17.5, -12.0, -8.1], "RPBE": [-10.6, -6.3, -3.2], "range": [10.4, 8.6, 7.4], "range_without_RPBE": [3.5, 2.9, 2.5]}}, "in_rev-vdW-DF2": {"bonded": "I to 3 Ir", "bonds_to_the_slab_Å": {"I1–Ir(s)": [2.72, 2.72, 2.72]}, "bader_charge_e": 0.08, "work_function_eV": {"clean": 5.75, "with_it": 5.18}, "d_band_centre_of_the_bonded_atoms_when_clean_eV": -2.13, "largest_move_of_a_slab_atom_Å": 0.07, "wavenumbers_cm-1": "70 71 128", "poses_and_their_eV_above_it_on_the_structures_mesh": [["I to 3 Ir", 0.0], ["I to 3 Ir", 0.06]], "structure_Å": "I1 0.00 0.00 2.20; Ir(s) 0.00 -1.64 0.03; Ir(s) -1.42 0.82 0.03; Ir(s) 1.42 0.82 0.03"}, "run_times": ["a search for a fragment's poses with the learned potential PET-MAD (97 atoms): 98 s on 16 vCPUs (AMD EPYC).", "relaxations with a learned potential, and not DFT (97 atoms): 4 s on one shared H100.", "rev-vdW-DF2 relaxation of a slab, 3 runs (96 to 97 atoms): 58 to 146 s each on 16 vCPUs (AMD EPYC).", "rev-vdW-DF2 single point on a slab, with a search for lower electronic states, 3 runs (96 to 97 atoms): 30 to 810 s each on 16 vCPUs (AMD EPYC).", "r²SCAN+rVV10 single point on a slab, with a search for lower electronic states, 2 runs (96 to 97 atoms): 206 to 471 s each on 16 vCPUs (AMD EPYC).", "optB88-vdW single point on a slab, with a search for lower electronic states, 2 runs (96 to 97 atoms): 52 to 92 s each on 16 vCPUs (AMD EPYC).", "RPBE single point on a slab, with a search for lower electronic states, 2 runs (96 to 97 atoms): 39 to 99 s each on 16 vCPUs (AMD EPYC).", "rev-vdW-DF2 force constants of an adsorbate by finite differences in the DFT code (97 atoms): 239 s on 16 vCPUs (AMD EPYC)."]}